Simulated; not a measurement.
{"formula": "Cs2NaVO4", "space_group": "P2_1/m", "property": "band gap", "method": {"name": "HSE06, without phonons or spin–orbit coupling, but for the values that name the coupling", "program": "dft"}, "notes": ["HSE06's band edges were sought on its k-mesh, at points where the ground state's bands lie at or near their edges, and where its own levels pointed to a narrower gap. So a place that symmetry doesn't fix is usually taken from those bands, and is only rough.", "Coordinates of k are in the reciprocal axes of the conventional cell."], "values": {"band_gap_eV": 5.58, "gap_type": "indirect", "valence_top_at": "zone-boundary point k = (0.5, 0, −0.5)", "conduction_bottom_at": "near k = (0.48, 0.44, 0.03)", "least_direct_gap_eV": 5.67, "least_direct_gap_at": "near k = (0.5, 0.42, 0)", "band_gap_with_spin_orbit_eV": 5.58}, "structure": {"cell": {"a": 6.054, "b": 6.164, "c": 8.32, "beta": 92.99}, "sites": [["Cs", "2e", 0.1545, 0.25, 0.1829], ["Cs", "2e", 0.6996, 0.25, 0.4883], ["Na", "2e", 0.6291, 0.25, 0.9743], ["V", "2e", 0.2063, 0.25, 0.7594], ["O", "2e", 0.1987, 0.25, 0.5538], ["O", "2e", 0.9403, 0.25, 0.8229], ["O", "4f", 0.3462, 0.0251, 0.8328]], "relaxed_in": "r²SCAN", "starting_structure": "a measured one from the Crystallography Open Database"}, "ground_state": {"method": "r²SCAN", "program": "dft", "energy_above_hull_meV_per_atom": 0, "band_gap_eV": 4.37, "magnetic_order": "none"}, "notes_on_the_results": {"notes": ["Spin–orbit coupling doesn't change the gap in r²SCAN on this structure, and so is taken not to change HSE06's."], "on_the_method": {"known_error": "In our tests on 35 oxides of early transition metals to which it gave over 4 eV, HSE06's gap was always wider than the measured one, mostly an edge of absorption, by 1.0 eV on average."}}, "run_times": {"this_property": ["HSE06 single point with band energies (16 atoms, 18 k-points, bands at 9 k-points): 19 s on 16 vCPUs (AMD EPYC).", "r²SCAN+SOC single point with band energies (16 atoms, 36 k-points, with a search for the band edges over many further k-points): 17 s on 16 vCPUs (AMD EPYC).", "Together these used 9.6 vCPU-minutes.", "Of these, the runs added for a study of the band edges with spin–orbit coupling (methods run: r²SCAN+SOC) used 4.5 vCPU-minutes.", "A calculation may also rest on runs that weren't added for it."]}}